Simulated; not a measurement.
{"series": "H replaced by X (1.0 per nm², or 1/12 for each (1×1) cell of the unreconstructed face), on 4H-SiC(000-1), with one H on each top C atom", "what_changes": "the halogen X", "about": "These values are gathered from the members' own records, and the series may have further members that aren't given here. A pair of members is compared in the methods that have both. The methods disagree on it if two put it in opposite orders, each by more than any stated margin, and it's otherwise too close to tell if one is within that margin. Signs are counted likewise. A percentage is null where the mean size is within the margin. Agreement between methods doesn't show that they're right.", "quantities": [{"quantity": "the mean energy of H(surface) + HX(g) → X(surface) + H₂(g), in eV", "methods_and_checks": ["r²SCAN+rVV10, on the lowest structures that a search on learned potentials and DFT's relaxations found. A mean or a change counts from the starting surface. RPBE, rev-vdW-DF2 and HSE06 are single points on the r²SCAN+rVV10 structures and lattice, and of those only rev-vdW-DF2 has dispersion. The cell keeps the untreated lattice, so a modified layer can be strained. Energies have no zero-point, thermal or spin–orbit terms, and none is a barrier. Against measurements, r²SCAN+rVV10 overbound atoms on metals by a mean 12% of their bonds (28% for halogens), where RPBE erred by 5%, and its shifts of levels were off by 38%. Both missed our marks. No binding energy was checked on a semiconductor."], "members": [{"member": "F", "note": "The added atoms lie on the surface, and break none of its back bonds.", "r²SCAN+rVV10": 1.38, "RPBE": 1.44, "rev-vdW-DF2": 1.26, "HSE06": 1.58}, {"member": "Cl", "note": "The added atoms lie on the surface, and break none of its back bonds.", "r²SCAN+rVV10": 0.68, "RPBE": 0.95, "rev-vdW-DF2": 0.57, "HSE06": 0.94}, {"member": "Br", "note": "The added atoms lie on the surface, and break none of its back bonds.", "r²SCAN+rVV10": 0.47, "RPBE": 0.81, "rev-vdW-DF2": 0.39, "HSE06": 0.77}, {"member": "I", "note": "The added atoms lie on the surface, and break none of its back bonds.", "r²SCAN+rVV10": 0.25, "RPBE": 0.68, "rev-vdW-DF2": 0.19, "HSE06": 0.6}], "agreement": {"margin": 0.03, "all methods": {"on_each_member's_sign": {"agree": 4, "disagree": 0}, "on_each_pair's_order": {"agree": 6, "disagree": 0}}, "RPBE against r²SCAN+rVV10": {"on_each_member's_sign": {"agree": 4, "disagree": 0}, "on_each_pair's_order": {"agree": 6, "disagree": 0}, "mean_difference": 0.275, "mean_absolute_difference_as_percent_of_the_mean_size": 39.6, "mean_absolute_difference_in_changes_between_members_as_percent_of_their_mean_size": 32.8}, "rev-vdW-DF2 against r²SCAN+rVV10": {"on_each_member's_sign": {"agree": 4, "disagree": 0}, "on_each_pair's_order": {"agree": 6, "disagree": 0}, "mean_difference": -0.0925, "mean_absolute_difference_as_percent_of_the_mean_size": 13.3, "mean_absolute_difference_in_changes_between_members_as_percent_of_their_mean_size": 5.8}, "HSE06 against r²SCAN+rVV10": {"on_each_member's_sign": {"agree": 4, "disagree": 0}, "on_each_pair's_order": {"agree": 6, "disagree": 0}, "mean_difference": 0.278, "mean_absolute_difference_as_percent_of_the_mean_size": 39.9, "mean_absolute_difference_in_changes_between_members_as_percent_of_their_mean_size": 13.6}}}, {"quantity": "the rise of the vacuum level over the slab's inside, in eV", "methods_and_checks": ["r²SCAN+rVV10, on the lowest structures that a search on learned potentials and DFT's relaxations found. A mean or a change counts from the starting surface. RPBE, rev-vdW-DF2 and HSE06 are single points on the r²SCAN+rVV10 structures and lattice, and of those only rev-vdW-DF2 has dispersion. The cell keeps the untreated lattice, so a modified layer can be strained. Energies have no zero-point, thermal or spin–orbit terms, and none is a barrier. Against measurements, r²SCAN+rVV10 overbound atoms on metals by a mean 12% of their bonds (28% for halogens), where RPBE erred by 5%, and its shifts of levels were off by 38%. Both missed our marks. No binding energy was checked on a semiconductor."], "members": [{"member": "F", "r²SCAN+rVV10": 0.41, "RPBE": 0.4, "rev-vdW-DF2": 0.4, "HSE06": 0.43}, {"member": "Cl", "r²SCAN+rVV10": 0.47, "RPBE": 0.45, "rev-vdW-DF2": 0.44, "HSE06": 0.47}, {"member": "Br", "r²SCAN+rVV10": 0.47, "RPBE": 0.45, "rev-vdW-DF2": 0.43, "HSE06": 0.47}, {"member": "I", "r²SCAN+rVV10": 0.48, "RPBE": 0.46, "rev-vdW-DF2": 0.44, "HSE06": 0.47}], "agreement": {"margin": 0.03, "all methods": {"on_each_member's_sign": {"agree": 4, "disagree": 0}, "on_each_pair's_order": {"agree": 2, "disagree": 0, "too_close_to_tell": 4}}, "RPBE against r²SCAN+rVV10": {"on_each_member's_sign": {"agree": 4, "disagree": 0}, "on_each_pair's_order": {"agree": 3, "disagree": 0, "too_close_to_tell": 3}, "mean_difference": -0.0175, "mean_absolute_difference_as_percent_of_the_mean_size": 3.8, "mean_absolute_difference_in_changes_between_members_as_percent_of_their_mean_size": 14.3}, "rev-vdW-DF2 against r²SCAN+rVV10": {"on_each_member's_sign": {"agree": 4, "disagree": 0}, "on_each_pair's_order": {"agree": 2, "disagree": 0, "too_close_to_tell": 4}, "mean_difference": -0.03, "mean_absolute_difference_as_percent_of_the_mean_size": 6.6, "mean_absolute_difference_in_changes_between_members_as_percent_of_their_mean_size": 47.6}, "HSE06 against r²SCAN+rVV10": {"on_each_member's_sign": {"agree": 4, "disagree": 0}, "on_each_pair's_order": {"agree": 3, "disagree": 0, "too_close_to_tell": 3}, "mean_difference": 0.0025, "mean_absolute_difference_as_percent_of_the_mean_size": 1.6, "mean_absolute_difference_in_changes_between_members_as_percent_of_their_mean_size": 42.9}}}]}